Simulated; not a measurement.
{"material": "amorphous SiO₂/largely crystalline HfO₂ with an oxide layer of 75% U and 25% Be", "family": "dipole layers between amorphous silica and largely crystalline hafnia", "design": {"dopant": "Be", "codopant": "U", "share": 75}, "added_cations_1e14_per_cm2": {"Be": 1.81, "U": 5.44}, "method": "Learned potentials made this structure. NEP89 quenched the two films, and PET-MAD relaxed them, and then, with every mass set to 25 u, melted the middle of the stack at 5000 K, held it at 3200 K for 4.5 ps, cooled it to 1400 K in 9 ps and then to 100 K, and relaxed it. r²SCAN at 500 eV (PAW, Γ point, dipole correction) then relaxed it for up to 12 steps, towards 0.12 eV/Å. Atoms tagged 0 stayed where the potentials put them, and those tagged 2 moved as one body. The undoped stacks' and crystalline oxides' values were calculated beforehand in the DFT code, with the same PAW files. A threshold shift is the vacuum step of a blank, which is the same stack with a layer of HfO₂, less this stack's.", "check_against_measurements": "This method missed its check: for six elements, differences between mean shifts were 0.32 V off, where 0.25 was allowed and predicting no change gives 0.44. That supports a large change's direction, and not its size. The other quantities are unchecked. No measured shift was compared for Be. No measured shift was compared for U.", "limits": "There is no silicon channel, gate metal or fixed charge, and the layer was put at the interface by hand. The potentials have no explicit long-range electrostatics. PET-MAD's energies favour large dipoles more than r²SCAN's do, so it probably exaggerates differences between layers. The slab's free faces can set its gap. The melt's height is fixed by an assumed volume for each oxide, which the added thickness mostly repeats.", "note": "This is one small glass. Its step scatters from glass to glass by 0.6 to 1.2 V, depending on the layer, so only the mean of many is a prediction. A state's shares are as the DFT code divides it among the atoms, and another division would give other shares.", "zero_of_the_shifts": "The blank only adds HfO₂ to HfO₂, which should shift nothing, yet its vacuum step lies 0.26 ± 0.05 V from that of the stack with no layer, for an unknown cause. So the zero of these shifts is unsure by about that much, and those from the blank were mostly more negative than the measured ones. This layer's mean shift is negative from the blank and positive from the stack with no layer, so the calculation doesn't show which way it moves a threshold.", "threshold_shift_of_all_cells_V": {"mean": -0.044, "standard_error": 0.062, "cells": 123, "mean_from_the_stack_with_no_layer": 0.228}, "r2SCAN": {"vacuum_step_hafnia_less_silica_eV": -1.547, "slab_gap_eV": 1.117, "highest_filled_state_shares": {"O": 0.95, "Si": 0.03, "Hf": 0.0, "U": 0.0, "Be": 0.02}, "lowest_empty_state_shares": {"O": 0.09, "Si": 0.0, "Hf": 0.0, "U": 0.91, "Be": 0.0}, "threshold_shift_V": 0.164, "largest_force_left_eV_per_angstrom": 0.402, "dopants": {"Be": {"effective_coordination_number": 3.23, "oxygen_bond_angstrom": 1.595, "share_of_its_oxygens_on_Si": 0.43, "share_of_its_oxygens_on_Hf": 0.43}, "U": {"effective_coordination_number": 3.71, "oxygen_bond_angstrom": 1.959, "share_of_its_oxygens_on_Si": 0.22, "share_of_its_oxygens_on_Hf": 0.43}}, "Si_O_Si_bridges": 42, "oxygens_on_one_Si": 12, "O_O_bonds": 0}, "structure_from_the_learned_potentials": {"cell_angstrom": [10.5, 10.5, 30.0], "elements": "O O O O O O O O Si O Si O O O Si O Si O O Si O Si O O Si Si Si O O O Si O O O Si O Si O O O Si O O O O O O O O Si Si Si Si O Si O O O O Si O O Si O Si O Si O O O Si Si Hf O O Hf Hf O O O O Hf O O O O O Hf O Hf O O O O Hf O O Hf O Hf O Hf O O O O O O Hf O O O O Hf Hf Hf O Hf O O Hf O O O Hf O Hf O O O Hf Hf O O Hf O Hf O O O Hf O Hf O O O O U O O U U O O Be O U U O Be U O O O O O O O O O O O", "tags": "0010101011011011001010000001111001010101011010001010001011110011101010112121222212122121111211212112121222112222121121221121221221221121111212111111111111111111111111111111", "positions_angstrom": [[5.346, 7.885, 5.598], [6.791, 5.822, 5.998], [2.274, 1.934, 13.197], [0.037, 2.566, 6.814], [7.938, 8.526, 12.085], [3.437, 4.273, 8.233], [8.514, 5.165, 12.425], [1.665, 0.792, 5.846], [3.668, 8.826, 11.415], [7.129, 1.322, 10.704], [1.586, 2.216, 6.608], [7.282, 5.03, 9.974], [10.389, 8.103, 11.281], [2.336, 8.826, 7.344], [8.144, 0.689, 9.55], [1.704, 3.707, 9.842], [7.77, 0.373, 6.446], [4.191, 5.452, 5.974], [6.316, 6.369, 11.946], [1.474, 7.513, 7.82], [6.304, 3.68, 11.876], [8.383, 5.905, 6.268], [7.542, 0.557, 8.042], [5.347, 9.317, 7.794], [9.937, 8.491, 6.058], [5.214, 8.133, 8.909], [2.143, 9.734, 5.983], [8.6, 9.666, 9.923], [5.121, 8.538, 12.247], [3.96, 8.51, 9.855], [9.256, 9.258, 11.354], [5.153, 6.782, 7.993], [8.458, 3.424, 8.133], [5.099, 0.162, 14.902], [2.932, 2.97, 9.048], [7.33, 7.851, 18.618], [5.375, 6.476, 6.396], [5.278, 1.443, 12.618], [8.534, 5.994, 7.893], [2.473, 7.815, 11.826], [9.028, 3.075, 6.635], [3.39, 4.025, 17.401], [9.862, 4.842, 9.844], [8.937, 9.77, 6.147], [0.012, 2.945, 11.631], [9.098, 7.178, 5.521], [3.725, 9.862, 5.542], [1.899, 6.135, 7.041], [9.509, 1.547, 9.685], [8.52, 4.809, 9.003], [6.524, 7.919, 11.55], [2.922, 4.879, 6.802], [5.168, 9.394, 6.166], [10.449, 7.977, 7.512], [8.551, 2.431, 14.614], [0.84, 8.941, 5.279], [6.445, 8.074, 9.948], [9.984, 1.738, 14.615], [4.058, 6.068, 14.258], [0.008, 1.406, 10.986], [6.382, 10.398, 5.732], [2.355, 1.893, 7.994], [1.2, 7.171, 11.005], [3.78, 2.111, 10.094], [1.838, 3.782, 17.969], [8.192, 1.866, 5.938], [6.622, 2.098, 12.057], [2.261, 3.598, 6.01], [1.547, 7.218, 9.413], [8.988, 4.465, 5.783], [0.541, 4.25, 10.774], [7.138, 5.013, 11.577], [3.938, 2.358, 24.296], [1.32, 0.601, 21.022], [2.649, 4.111, 24.666], [5.136, 7.502, 18.391], [1.273, 4.11, 23.196], [0.151, 9.36, 22.9], [7.93, 5.853, 22.706], [7.925, 9.355, 22.705], [1.393, 4.009, 21.154], [3.935, 9.358, 24.297], [4.23, 3.459, 20.224], [5.404, 5.859, 22.898], [5.089, 7.608, 24.717], [6.971, 7.64, 21.104], [2.677, 9.358, 22.714], [2.53, 9.01, 17.076], [3.848, 0.626, 20.607], [0.948, 5.838, 20.476], [8.376, 4.955, 18.225], [7.895, 7.606, 24.658], [6.663, 0.599, 21.06], [1.472, 5.166, 18.722], [1.272, 7.611, 23.198], [5.411, 6.738, 16.353], [2.644, 0.608, 24.668], [2.893, 9.411, 20.588], [7.394, 10.393, 18.644], [3.941, 5.858, 24.294], [3.315, 8.51, 14.976], [6.524, 4.109, 23.191], [7.759, 1.958, 16.009], [10.336, 7.61, 24.721], [5.091, 4.108, 24.719], [2.647, 7.611, 24.67], [4.848, 1.633, 17.675], [2.268, 0.269, 15.614], [9.184, 9.358, 24.289], [2.681, 5.862, 22.713], [0.153, 2.36, 22.9], [5.4, 9.36, 22.901], [9.815, 0.192, 11.925], [9.185, 2.359, 24.29], [0.247, 0.169, 15.495], [0.092, 0.475, 19.376], [5.087, 0.609, 24.721], [2.759, 2.258, 20.654], [7.894, 0.611, 24.654], [10.334, 0.609, 24.718], [8.725, 8.834, 17.53], [1.806, 2.378, 18.841], [7.896, 4.111, 24.667], [4.472, 8.428, 19.969], [6.517, 0.61, 23.189], [7.927, 2.367, 22.706], [7.807, 9.445, 20.478], [0.156, 5.861, 22.905], [10.338, 4.107, 24.72], [1.886, 9.832, 18.793], [1.27, 0.61, 23.196], [9.185, 5.857, 24.292], [7.381, 9.787, 16.215], [9.146, 0.545, 20.805], [6.519, 7.61, 23.188], [4.85, 9.277, 17.135], [5.227, 3.737, 18.634], [7.101, 4.073, 20.964], [1.568, 7.676, 21.031], [2.679, 2.356, 22.714], [7.605, 5.922, 20.258], [5.401, 2.36, 22.9], [7.845, 2.147, 20.565], [0.683, 8.545, 16.524], [1.43, 0.913, 10.54], [3.216, 7.343, 17.769], [8.866, 3.976, 15.151], [4.764, 4.836, 15.479], [7.005, 2.624, 18.692], [9.898, 9.261, 14.532], [8.964, 3.337, 17.464], [5.119, 8.226, 14.824], [8.896, 7.317, 16.152], [6.859, 8.029, 14.374], [2.91, 1.027, 10.769], [4.286, 3.045, 14.733], [3.669, 1.098, 13.928], [6.208, 0.551, 17.033], [6.802, 5.418, 14.48], [10.278, 7.981, 15.32], [8.531, 6.095, 14.358], [1.027, 5.633, 11.53], [5.744, 5.645, 19.06], [5.989, 4.013, 16.654], [0.51, 3.532, 16.99], [7.737, 2.112, 13.273], [9.536, 6.058, 20.277], [3.366, 10.349, 11.792], [9.916, 0.323, 17.341], [9.539, 2.415, 19.246], [10.298, 6.658, 14.231], [9.605, 9.106, 19.362]]}, "structure_after_r2SCAN": {"cell_angstrom": [10.5, 10.5, 30.0], "elements": "O O O O O O O O Si O Si O O O Si O Si O O Si O Si O O Si Si Si O O O Si O O O Si O Si O O O Si O O O O O O O O Si Si Si Si O Si O O O O Si O O Si O Si O Si O O O Si Si Hf O O Hf Hf O O O O Hf O O O O O Hf O Hf O O O O Hf O O Hf O Hf O Hf O O O O O O Hf O O O O Hf Hf Hf O Hf O O Hf O O O Hf O Hf O O O Hf Hf O O Hf O Hf O O O Hf O Hf O O O O U O O U U O O Be O U U O Be U O O O O O O O O O O O", "tags": "0010101011011011001010000001111001010101011010001010001011110011101010112121222212122121111211212112121222112222121121221121221221221121111212111111111111111111111111111111", "positions_angstrom": [[5.346, 7.885, 5.598], [6.791, 5.822, 5.998], [2.523, 1.746, 13.386], [0.037, 2.566, 6.814], [7.879, 8.567, 12.099], [3.437, 4.273, 8.233], [8.58, 5.009, 12.385], [1.665, 0.792, 5.846], [3.656, 8.744, 11.401], [7.168, 1.277, 10.643], [1.586, 2.216, 6.608], [7.273, 4.984, 9.984], [10.322, 8.007, 11.275], [2.336, 8.826, 7.344], [8.193, 0.635, 9.516], [1.688, 3.677, 9.834], [7.77, 0.373, 6.446], [4.191, 5.452, 5.974], [6.397, 6.291, 12.019], [1.474, 7.513, 7.82], [6.34, 3.575, 11.907], [8.383, 5.905, 6.268], [7.542, 0.557, 8.042], [5.347, 9.317, 7.794], [9.937, 8.491, 6.058], [5.214, 8.133, 8.909], [2.143, 9.734, 5.983], [8.613, 9.602, 9.89], [5.072, 8.369, 12.274], [3.946, 8.477, 9.844], [9.23, 9.203, 11.34], [5.153, 6.782, 7.993], [8.458, 3.424, 8.133], [5.26, -0.416, 14.808], [2.932, 2.97, 9.048], [7.663, 7.018, 18.545], [5.375, 6.476, 6.396], [5.431, 1.247, 12.633], [8.534, 5.994, 7.893], [2.426, 7.793, 11.827], [9.028, 3.075, 6.635], [3.779, 3.607, 17.498], [9.854, 4.82, 9.858], [8.937, 9.77, 6.147], [0.024, 2.891, 11.634], [9.098, 7.178, 5.521], [3.725, 9.862, 5.542], [1.899, 6.135, 7.041], [9.569, 1.475, 9.664], [8.52, 4.809, 9.003], [6.524, 7.848, 11.574], [2.922, 4.879, 6.802], [5.168, 9.394, 6.166], [10.449, 7.977, 7.512], [8.662, 2.068, 14.547], [0.84, 8.941, 5.279], [6.419, 8.015, 9.98], [10.066, 1.298, 14.587], [4.244, 5.48, 14.312], [0.034, 1.349, 10.987], [6.382, 10.398, 5.732], [2.355, 1.893, 7.994], [1.165, 7.124, 10.994], [3.783, 2.116, 10.108], [2.214, 3.392, 18.019], [8.192, 1.866, 5.938], [6.71, 1.994, 12.02], [2.261, 3.598, 6.01], [1.535, 7.205, 9.414], [8.988, 4.465, 5.783], [0.533, 4.21, 10.774], [7.158, 4.918, 11.583], [4.254, 2.023, 24.327], [1.626, 0.258, 21.055], [2.964, 3.776, 24.697], [5.271, 7.05, 18.391], [1.588, 3.775, 23.227], [0.466, 9.025, 22.93], [8.246, 5.518, 22.736], [8.24, 9.02, 22.736], [1.696, 3.661, 21.181], [4.25, 9.023, 24.327], [4.591, 3.032, 20.255], [5.719, 5.524, 22.929], [5.404, 7.273, 24.748], [7.303, 7.363, 21.104], [2.992, 9.023, 22.744], [2.653, 8.611, 17.095], [4.151, 0.229, 20.65], [1.218, 5.462, 20.488], [8.876, 4.272, 17.912], [8.21, 7.272, 24.688], [7.037, 0.315, 21.071], [1.823, 4.769, 18.766], [1.587, 7.276, 23.228], [5.512, 6.267, 16.368], [2.959, 0.273, 24.698], [3.176, 9.03, 20.622], [7.443, 9.616, 18.658], [4.256, 5.523, 24.325], [3.324, 7.908, 15.045], [6.839, 3.774, 23.222], [7.798, 1.541, 15.858], [10.651, 7.276, 24.752], [5.406, 3.774, 24.749], [2.962, 7.276, 24.7], [5.181, 1.153, 17.68], [2.43, -0.195, 15.58], [9.499, 9.023, 24.319], [2.996, 5.527, 22.743], [0.468, 2.025, 22.931], [5.715, 9.025, 22.932], [9.819, 0.127, 11.906], [9.5, 2.024, 24.32], [0.439, -0.233, 15.426], [0.46, 0.222, 19.413], [5.402, 0.274, 24.751], [3.106, 1.887, 20.704], [8.209, 0.276, 24.684], [10.649, 0.274, 24.748], [8.84, 8.239, 17.644], [2.133, 1.982, 18.892], [8.212, 3.776, 24.697], [4.719, 8.001, 19.984], [6.832, 0.275, 23.219], [8.242, 2.032, 22.736], [8.164, 9.195, 20.596], [0.471, 5.526, 22.936], [10.653, 3.772, 24.75], [2.161, 9.507, 18.807], [1.585, 0.275, 23.226], [9.5, 5.522, 24.322], [7.809, 9.423, 16.227], [9.509, 0.233, 20.834], [6.834, 7.275, 23.218], [5.059, 8.791, 17.056], [5.724, 3.276, 18.757], [7.352, 3.721, 20.846], [1.832, 7.319, 21.042], [2.994, 2.021, 22.745], [7.856, 5.653, 20.251], [5.716, 2.025, 22.931], [8.256, 1.877, 20.617], [0.65, 8.358, 16.656], [1.473, 0.861, 10.606], [3.337, 6.975, 17.84], [9.116, 3.549, 15.135], [5.013, 4.326, 15.588], [7.443, 2.004, 18.67], [10.222, 8.853, 14.396], [9.465, 2.628, 17.393], [5.12, 7.706, 14.775], [9.06, 6.943, 16.07], [6.876, 7.628, 14.427], [2.947, 1.016, 10.786], [4.65, 2.433, 14.96], [3.888, 0.744, 13.936], [6.493, 0.074, 16.985], [6.978, 4.96, 14.501], [10.392, 7.626, 15.308], [8.728, 5.627, 14.396], [1.035, 5.588, 11.528], [5.968, 5.235, 19.101], [6.312, 3.644, 16.764], [0.968, 3.164, 16.949], [7.882, 1.969, 13.166], [9.791, 5.652, 20.175], [3.433, 10.284, 11.785], [10.198, 0.573, 17.326], [9.959, 2.179, 19.395], [10.485, 6.209, 14.269], [9.864, 8.874, 19.272]]}, "run_times": ["melt and quench of 2 cells with the learned potential PET-MAD, 64 runs (172 atoms): 2,895 to 4,950 s each on 4 vCPUs (AMD EPYC, Intel Xeon).", "r²SCAN relaxation, 128 runs (172 atoms): 465 to 4,455 s each on 16 vCPUs (AMD EPYC, Intel Xeon).", "HSE06 single point, 4 runs (172 atoms): 569 to 924 s each on 16 vCPUs (AMD EPYC)."]}